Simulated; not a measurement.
{"formula": "KTl2Cl3", "space_group": "Immm", "property": "Bader charges", "method": {"name": "r²SCAN+rVV10, with Bader's analysis of the density", "program": "our DFT code", "known_error": "In our tests on over 100 crystals, our DFT code's and VASP's mean charges of an element differed by 0.01 e in the median, and by about 0.3 e at most, in perchlorates, where our DFT code's match a calculation with all the electrons."}, "notes": ["A Bader charge is not an oxidation state: in a salt it's usually smaller, and in an alloy it also counts how the atoms share the space.", "Our own script averages the atoms' charges, and gives any maximum of the density on a bond between two like atoms of a non-metal or metalloid to those atoms.", "The values leave out spin–orbit coupling.", "The remaining notes are on the crystal's structure and ground state.", "Without spin–orbit coupling, the gap in r²SCAN+rVV10 of a halide of Tl or Pb is typically about 10% too narrow.", "With spin–orbit coupling a gap in r²SCAN+rVV10 is usually too narrow, so it needn't be nearer the real one than the gap without."], "values": {"mean_charges_e": {"K": 0.85, "Tl": 0.72, "Cl": -0.77}, "mean_basin_volumes_Å3": {"K": 21.2, "Tl": 32.3, "Cl": 34.5}}, "structure": {"cell": {"a": 4.44, "b": 6.312, "c": 13.513}, "sites": [["K", "2a", 0, 0, 0], ["Tl", "4i", 0, 0, 0.3318], ["Cl", "2d", 0.5, 0, 0.5], ["Cl", "4j", 0.5, 0, 0.1593]], "relaxed_in": "r²SCAN+rVV10", "starting_structure": "a calculated one from the Alexandria database"}, "ground_state": {"method": "r²SCAN+rVV10", "program": "our DFT code", "energy_above_hull_meV_per_atom": 25, "magnetic_order": "none"}, "run_times": {"this_property": ["Our DFT code, r²SCAN+rVV10 single point with Bader charges (6 atoms, 192 k-points): 22 s on 4 vCPUs (Intel Xeon)."]}}